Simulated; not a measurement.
{"material": "amorphous C₅₀H₃₁Si₁₉ at 1.668 g/cm³", "nominal_atomic_percent": {"C": 50.0, "H": 31.0, "Si": 19.0}, "how_its_cells_were_made": "Learned potentials (NEPs) cooled 6 melts of about 129 atoms (starting temperature 3400 to 3800 K) at 7.9 to 130 K/ps, at the stated density. Of several coolings of each, the amorphous one of lowest energy was annealed by the learned potential PET-MAD. The amorphous ones were 5 from NEP89 and 1 from the NEP fitted to PBEsol. VASP, in r²SCAN+rVV10 without spin, then relaxed each glass's atoms at 0 K. Springs hindered gas molecules from forming while it was hot. The density is an input. So fast a quench leaves far more dangling bonds than a real film has, and the composition may really crystallise or unmix.", "remarks": ["Some of these results are doubtful; see the notes after them."], "cell": "Number 4 of 6. One cell's values scatter about the glass's.", "atoms_in_the_cell": {"C": 65, "H": 40, "Si": 25}, "structure": {"method": "A learned potential's quench, last relaxed in r²SCAN+rVV10 by our DFT code.", "cubic_cell_side_angstrom": 11.489, "positions_angstrom": {"C": [[3.14, 0.38, 3.85], [8.19, 9.87, 6.46], [11.43, 10.01, 4.94], [1.69, 3.83, 5.21], [0.01, 10.1, 7.4], [6.68, 2.24, 4.96], [10.48, 5.8, 3.44], [10.34, 2.82, 2.65], [7.73, 2.85, 9.0], [8.16, 10.19, 7.89], [1.13, 10.84, 4.88], [11.26, 6.46, 2.52], [6.74, 6.02, 9.19], [3.69, 0.8, 5.12], [3.06, 5.46, 1.16], [10.58, 7.72, 2.0], [9.59, 6.67, 10.62], [10.98, 9.63, 6.2], [10.67, 9.3, 3.89], [10.23, 1.28, 8.55], [1.9, 11.21, 3.76], [8.92, 9.04, 8.72], [1.29, 7.37, 7.94], [9.99, 4.2, 5.28], [10.48, 2.27, 1.42], [1.66, 11.33, 6.12], [3.27, 7.53, 6.74], [7.38, 9.95, 5.37], [4.87, 3.68, 9.9], [0.09, 2.76, 3.55], [1.01, 7.27, 6.57], [2.2, 7.4, 5.84], [8.01, 3.71, 2.26], [4.97, 9.62, 5.38], [4.12, 0.17, 10.28], [8.83, 1.38, 5.75], [3.81, 0.6, 2.57], [4.28, 1.25, 9.18], [7.9, 9.22, 4.14], [9.02, 7.72, 7.84], [8.04, 2.39, 5.12], [0.29, 7.64, 8.99], [3.45, 7.05, 9.28], [3.57, 6.19, 0.14], [5.92, 8.3, 7.85], [4.13, 2.57, 9.85], [11.18, 8.89, 2.69], [1.6, 0.05, 8.61], [7.17, 7.94, 0.06], [2.9, 6.45, 10.4], [10.32, 3.7, 6.58], [1.07, 10.96, 7.35], [0.67, 4.1, 4.12], [9.03, 3.4, 3.09], [2.72, 7.41, 8.08], [9.36, 8.59, 4.32], [3.79, 5.14, 2.42], [10.88, 4.86, 4.43], [6.0, 10.5, 5.3], [7.33, 1.61, 8.57], [7.77, 3.4, 0.81], [7.22, 4.57, 11.44], [2.86, 0.6, 6.22], [8.73, 3.67, 4.57], [4.77, 1.48, 2.29]], "H": [[6.9, 2.72, 0.85], [0.03, 7.12, 6.13], [1.18, 4.62, 3.31], [5.86, 7.58, 2.83], [3.42, 11.48, 1.75], [7.96, 4.45, 4.62], [2.13, 10.78, 9.19], [6.09, 8.02, 0.25], [2.04, 4.76, 5.66], [0.7, 7.52, 9.99], [7.83, 9.84, 3.24], [8.44, 0.38, 5.77], [0.67, 9.23, 2.36], [1.28, 3.2, 5.99], [6.15, 3.12, 4.61], [7.64, 8.12, 1.04], [3.17, 2.62, 10.39], [6.26, 4.86, 0.43], [2.27, 7.42, 4.76], [4.82, 5.49, 2.39], [0.88, 2.24, 3.0], [3.79, 4.06, 2.61], [4.57, 6.6, 0.27], [7.15, 4.19, 2.73], [3.26, 0.39, 10.91], [4.01, 10.65, 9.88], [4.37, 4.47, 10.45], [2.55, 3.31, 4.78], [1.88, 6.07, 10.34], [5.16, 1.55, 1.28], [3.32, 5.6, 3.3], [3.96, 9.99, 5.29], [2.31, 2.67, 7.9], [2.06, 5.05, 1.04], [5.2, 2.14, 3.02], [5.01, 0.16, 10.92], [11.34, 2.13, 4.42], [11.46, 1.88, 1.16], [1.55, 10.97, 2.76], [0.83, 6.3, 2.31]], "Si": [[10.89, 10.37, 11.17], [5.73, 0.8, 8.04], [8.72, 11.32, 11.08], [10.11, 1.91, 6.82], [10.19, 6.65, 8.88], [10.29, 7.87, 0.2], [4.99, 7.93, 6.23], [9.47, 8.61, 6.19], [7.67, 9.33, 10.33], [5.28, 7.14, 9.05], [2.84, 1.29, 7.98], [7.79, 6.3, 10.84], [9.59, 2.85, 9.45], [10.66, 4.49, 8.16], [5.56, 0.87, 5.57], [9.14, 2.22, 0.18], [0.02, 0.33, 9.51], [7.31, 6.98, 7.56], [8.63, 0.31, 8.74], [10.83, 9.35, 8.97], [6.61, 4.18, 9.66], [6.96, 7.51, 3.83], [6.36, 9.98, 8.53], [9.15, 7.07, 3.23], [6.33, 6.09, 5.58]]}}, "density": {"method": "It's an input.", "g_per_cm3": 1.67}, "pressure": {"method": "The static pressure at that density, in r²SCAN+rVV10 by our DFT code.", "known_error": "It was within 1.5 GPa of VASP's in 19 films. It depends on the quench, and isn't a prediction of a deposited film's stress.", "gpa": 0.0}, "thermal_conductivity": {"method": "Calculated by the harmonic theory of Allen and Feldman, in r²SCAN+rVV10 without spin, by our plane-wave PAW DFT code. That relaxed the cell's atoms again at its volume, to 0.003 eV/Å, and found its force constants by perturbation theory, at 500 eV and the k-point (¼, ¼, ¼). They were interpolated to 4×4×4 wavevectors. The long-ranged forces of the Born charges are left out in this cell, where the filled and empty levels at that k-point, which may be a defect's, lie within 0.5 eV, and the levels there are smeared by 0.05 eV. A mode's diffusivity sums its couplings to the others by the heat flux, and we gave that sum's delta function a Gaussian's standard deviation of 1.9 meV, which is four spacings of the lower half of the modes. The modes have Bose–Einstein statistics, and the structure is frozen at every temperature. Anharmonicity, the long free paths of sound waves, any electrons' heat and a film's interfaces are left out.", "known_error": "It failed its check, and can read far too low. For 17 films of silicon nitride, silicon and carbon at room temperature, it gave a median 0.7 of the measured value, and 0.4 to 1.0 for eight in ten. It told them apart no better than one constant does. Hydrogenated silicon came out at a third of the measured value, and a bulk diamond-like carbon at under a tenth. Three carbon films read 0.8 to 1.5 at room temperature, and 0.4 to 0.9 at 100 K.", "at_300_k_w_per_m_k": 0.53, "along_x_y_and_z_at_300_k_w_per_m_k": [0.574, 0.546, 0.469], "by_temperature_w_per_m_k": {"100 K": 0.268, "150 K": 0.374, "200 K": 0.446, "250 K": 0.495, "300 K": 0.53, "400 K": 0.573, "500 K": 0.598, "600 K": 0.614}}, "notes_on_the_results": {"remarks": ["The cells together hold free molecules, which a real film might lose: 2 CH4."]}, "run_times": ["r²SCAN+rVV10 relaxation, perturbation theory and Allen–Feldman sums in our DFT code (130 atoms): 697 s on 16 vCPUs (AMD EPYC)."]}